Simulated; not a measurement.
{"formula": "Y10Sn3Sb3", "space_group": "P-62m", "property": "surface energy and work function", "of": {"face": "(1 0 -1 1)", "terminations": ["Sb, with Y at 0.14 Å beneath it as cut", "2 Y, with Sn at 0.70 Å beneath it as cut"]}, "method": {"name": "r²SCAN on a slab", "program": "dft", "known_error": "In our r²SCAN tests, work functions were 0.2 eV too low on average and up to 0.7 (37 faces of 16 crystals), and five elements' mean surface energies within 21% of measurement; compounds' are untested."}, "notes": ["The surface stress is rough: in our test on one face of a metal, it went from 0.8 to 1.9 N/m with the mesh and the thickness.", "The slab's two sides differ, so its energy and stress are their means, and any pair of numbers is in the order of the terminations.", "The slab is bare and stoichiometric. A learned potential (PET-OMat) chose its cut and starting positions, from which r²SCAN relaxed it, with its middle held. A reconstruction may have been missed, and no other thickness was tried.", "The values leave out spin–orbit coupling."], "caution": "The crystal's structure or ground state is in some doubt; see the notes after the results.", "structure": {"cell": {"a": 8.96, "c": 6.474}, "sites": [["Y", "3f", 0.2431, 0, 0], ["Y", "3g", 0.7559, 0, 0.5], ["Y", "4h", "1/3", "2/3", 0.2505], ["Sn", "3f", 0.6088, 0, 0], ["Sb", "3g", 0.3898, 0, 0.5]], "relaxed_in": "r²SCAN", "starting_structure": "a calculated one from the Alexandria database", "slab": {"atoms": 48, "thickness_A": 14.9, "surface_cell": {"a": 8.96, "b": 11.05, "gamma": 66.1}}}, "values": {"mean_surface_energy_J_per_m2": 1.13, "work_function_eV": [3.37, 2.97], "mean_tensile_surface_stress_averaged_over_directions_N_per_m": 1.1, "outer_atoms_move_out_from_slab_middle_A": [{"Sb": -0.04}, {"Y": {"least": -0.39, "greatest": -0.28}}]}, "ground_state": {"method": "r²SCAN", "program": "dft", "energy_above_hull_meV_per_atom": 0, "magnetic_order": "none", "kind_of_order_is_decided_in_this_method": false}, "notes_on_the_results": {"notes": ["The cut breaks 19.9 Y–Y (3.23 to 3.90 Å), 9.9 Y–Sb (3.06 to 3.49 Å) and 8.8 Y–Sn (3.07 to 3.50 Å) bonds per nm², for the two new faces together.", "Another cut of this face gives 1.12 J/m².", "Another cut of this face gives 1.18 J/m², as the mean of its two sides.", "The remaining notes are on the crystal's structure and ground state.", "The magnetic order is undecided, since the lowest states are too close to rank with confidence."]}, "run_times": {"this_property": ["The learned potential PET-OMat, first guess at the structure, which DFT may not use (16 atoms): 7 s on 4 vCPUs (Intel Xeon).", "The learned potential PET-OMat, screening and relaxations of candidate slabs, 3 runs (at most 112 atoms): from 67 s (1 face) to 1.9 min (12 faces) on 16 vCPUs, summing to 4.6 min.", "r²SCAN relaxation in a fixed cell (32 atoms, 25 k-points, cell with vacuum, 5 steps): 5 s on one H100 GPU.", "r²SCAN relaxation in a fixed cell, 5 runs (cell with vacuum): from 57 s (32 atoms, 30 k-points, 4 steps) to 8.1 min (96 atoms, 10 k-points, 5 steps) on 16 vCPUs, summing to 22 min.", "r²SCAN single point, 4 runs: from 93 s (16 atoms, 539 k-points) to 9.1 min (32 atoms, 308 k-points) on 4 vCPUs, summing to 17 min.", "r²SCAN single point, 7 runs: from 2.1 min (32 atoms, 63 k-points, cell with vacuum) to 8.3 min (96 atoms, 21 k-points, cell with vacuum) on 16 vCPUs, summing to 29 min.", "Together these used 16 vCPU-hours and 5 s of an H100.", "These runs were for 6 cuts of its faces together."]}}